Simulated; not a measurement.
{"formula": "NiFe2(PO4)2", "space_group": "P2_1/c", "property": "dielectric response", "method": {"name": "r²SCAN+U (U = 2.4 eV on Ni and 2.5 eV on Fe) finite displacements for the vibrations and the Born charges, by forces and Berry phases, and HSE06 perturbation theory for the electronic permittivity, at 0 K, in its magnetic order and averaged over that order's domains", "program": "dft", "known_error": "In our tests of this method on magnetic insulators in which HSE06 gave a value, most of them with a U, the electronic permittivity was typically 5% from the measured one (12 crystals, whose mean errors reached 10%), and the static one typically 7% (15, many measured at room temperature, whose mean errors reached 21%)."}, "notes": ["Perturbation theory here doesn't take r²SCAN with spin, so the electronic permittivity is HSE06's, on the same structure.", "The indices and the reflectance, at normal incidence, hold well below the gap and above the vibrations, and the polarisability is by Clausius and Mossotti's relation. A single permittivity is a mean over directions, and the single index and the reflectance follow from the mean electronic permittivity. The principal indices are listed lowest first, and the birefringence is their spread.", "Tensors have x along a and y in the plane of a and b, and a Born tensor is that of the atom at its site's listed position, with a row for each direction of the field. An element's sites are numbered in the structure's order.", "The listed frequencies are harmonic, at Γ and transverse, with each degenerate set given once. Stability away from Γ wasn't calculated.", "The remaining notes are on the crystal's structure and ground state.", "In our tests on oxides, the gap in r²SCAN with a U missed measured ones by 0.5 eV on average, and was about as often too wide as too narrow.", "r²SCAN+U can choose the wrong magnetic order, or give one to a crystal that really has none."], "caution": "The crystal's structure or ground state is in some doubt; see the notes after the results.", "values": {"static_permittivity": 6.94, "electronic_permittivity": 3.06, "ionic_permittivity": 3.88, "refractive_index": 1.75, "principal_refractive_indices": [1.696, 1.777, 1.777], "birefringence": 0.081, "reflectance_below_the_gap": 0.074, "electronic_polarisability_Å3_per_formula_unit": 14.4, "static_permittivity_tensor": [[6.68, 0, -0.66], [0, 7.28, 0], [-0.66, 0, 6.86]], "electronic_permittivity_tensor": [[3.01, 0, -0.14], [0, 3.16, 0], [-0.14, 0, 3.03]], "born_charges_e": [{"site": "Ni", "mean": 2.03, "tensor": [[1.72, -0.22, -0.43], [-0.18, 2.67, 0], [-0.53, 0.07, 1.71]]}, {"site": "Fe", "mean": 2.43, "tensor": [[2.59, 0.03, -0.01], [-0.14, 2.15, 0.02], [0.02, -0.1, 2.55]]}, {"site": "P", "mean": 3.53, "tensor": [[3.46, 0.1, -0.48], [-0.2, 3.74, 0.04], [-0.36, 0.1, 3.39]]}, {"site": "O1", "mean": -1.79, "tensor": [[-2.1, 0.14, -0.27], [0.17, -1.67, 0.01], [-0.21, 0, -1.61]]}, {"site": "O2", "mean": -1.68, "tensor": [[-1.16, 0.3, 0.26], [0.23, -2.5, 0.19], [0.25, 0.08, -1.39]]}, {"site": "O3", "mean": -1.67, "tensor": [[-1.27, 0.28, 0.03], [0.3, -1.49, -0.07], [0.01, -0.16, -2.24]]}, {"site": "O4", "mean": -1.83, "tensor": [[-2.38, -0.06, 0.69], [0.17, -1.56, 0.34], [0.56, 0.41, -1.55]]}], "infrared_active_frequencies_cm-1": [84, 123, 155, 157, 159, 175, 179, 199, 211, 217, 241, 250, 254, 262, 273, 299, 324, 326, 335, 342, 358, 436, 446, 501, 509, 518, 524, 571, 580, 604, 622, 887, 904, 961, 975, 1043, 1065, 1072, 1132], "permittivity_that_each_adds": [0.0, 0.0, 0.01, 0.1, 0.03, 0.19, 0.04, 0.0, 0.21, 0.01, 0.2, 0.2, 0.0, 0.64, 0.6, 0.01, 0.09, 0.2, 0.05, 0.06, 0.16, 0.02, 0.01, 0.0, 0.05, 0.01, 0.07, 0.11, 0.0, 0.16, 0.02, 0.15, 0.01, 0.05, 0.02, 0.19, 0.15, 0.01, 0.0], "other_optical_frequencies_cm-1": [106, 109, 119, 148, 168, 169, 189, 189, 217, 237, 239, 256, 276, 295, 297, 305, 320, 344, 398, 402, 468, 488, 543, 551, 596, 613, 625, 633, 886, 902, 959, 965, 1049, 1053, 1071, 1074], "highest_polar_longitudinal_frequency_cm-1": 1155}, "structure": {"cell": {"a": 6.035, "b": 4.713, "c": 10.406, "beta": 90.81}, "sites": [["Ni", "2a", 0, 0, 0], ["Fe", "4e", 0.2637, 0.0241, 0.718], ["P", "4e", 0.2375, 0.5746, 0.9027], ["O", "4e", 0.0272, 0.7264, 0.8413], ["O", "4e", 0.2202, 0.2485, 0.399], ["O", "4e", 0.2442, 0.6949, 0.0402], ["O", "4e", 0.4289, 0.6829, 0.8204]], "relaxed_in": "r²SCAN+U (U = 2.4 eV on Ni and 2.5 eV on Fe)", "starting_structure": "a calculated one from the Materials Project"}, "ground_state": {"method": "r²SCAN+U", "program": "dft", "energy_above_hull_meV_per_atom": 0, "magnetic_order": "ferrimagnetic", "kind_of_order_is_decided_in_this_method": false}, "notes_on_the_results": {"notes": ["Of the 3.88 that the ions add to the mean permittivity, 0.64 comes from the vibration at 262 cm⁻¹ (kinetic energy 41% O, 28% Fe, 20% Ni and 11% P) and 0.60 from that at 273 cm⁻¹ (46% O, 30% Ni, 13% Fe and 11% P). The lowest vibration that adds 0.1 or more is at 157 cm⁻¹ (50% Ni, 27% O and 22% Fe), and adds 0.10. The polar vibrations' mean frequency, weighted by what each adds and taken over inverse squares, is 280 cm⁻¹.", "The lowest optical vibration's kinetic energy is 37% O, 25% Ni, 21% P and 17% Fe, and the highest one's 57% O and 43% P.", "The structure's symmetry forbids piezoelectricity.", "For comparison, the crystal was relaxed again and calculated wholly in PBEsol, with a U of 3.5 eV on Fe and 6.2 eV on Ni. Its volume there is 0.3% smaller. That gives a mean electronic permittivity of 3.42 and a static one of 7.49, with the lowest vibration at 83 cm⁻¹. That relaxation, and any run in PBEsol with phonons or Berry phases, count in this record's times, but not in its values.", "The remaining notes are on the crystal's structure and ground state.", "The magnetic order is undecided, since the lowest states are too close to rank with confidence."]}, "run_times": {"this_property": ["r²SCAN+U finite-difference Γ-point phonons with their ground state (26 atoms, 48 k-points, spin-polarised): 76 min on 16 vCPUs (AMD EPYC).", "r²SCAN+U single point with Berry-phase polarisation, 79 runs (26 atoms, 90 k-points, spin-polarised): 2.6 to 6.4 min each on 16 vCPUs (AMD EPYC), summing to 4.7 h.", "HSE06 single point (26 atoms, 18 k-points, spin-polarised): 7.8 min on 16 vCPUs (AMD EPYC).", "HSE06 DFPT permittivity and Born charges with their ground state (26 atoms, 18 k-points, spin-polarised): 31 min on 32 vCPUs (AMD EPYC).", "PBEsol+U single point, 2 runs (26 atoms, 36 k-points, spin-polarised): 41 to 53 s each on 4 vCPUs (AMD EPYC).", "PBEsol+U single point (26 atoms, 120 k-points, spin-polarised): 34 s on 16 vCPUs (AMD EPYC).", "PBEsol+U search for the lowest filling of the orbitals (26 atoms, 8 k-points, spin-polarised, light settings): 47 s on 4 vCPUs (AMD EPYC).", "PBEsol+U relaxation (26 atoms, 36 k-points, spin-polarised, 5 steps): 32 s on 16 vCPUs (AMD EPYC).", "PBEsol+U single point with band energies, 2 runs (26 atoms, 120 k-points, spin-polarised): 46 s (bands at 50 k-points) and 55 s (bands at 93 k-points) on 16 vCPUs (AMD EPYC).", "PBEsol+U DFPT Γ-point phonons, permittivity and Born charges with their ground state (26 atoms, 48 k-points, 192-point k-mesh for the field's response in a reduced basis, spin-polarised): 65 min on 16 vCPUs (AMD EPYC).", "Together these used 132 vCPU-hours."]}}